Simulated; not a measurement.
{"reaction": "Pb(OEt)4 → Pb(OEt)3 + OEt", "what": "Loss of OEt from tetraethoxolead as a radical, in the gas", "ligands": {"OEt": "ethoxo"}, "about": "Each species is calculated as one uncharged molecule in vacuum, in its lowest form found, whatever its form in a real solid, liquid or vapour. Molecules are chosen to fill series, and some have never been made.", "series": ["Loss of OEt from M(OEt)4 as a radical, in the gas", "Loss of X from PbX4 as a radical, in the gas"], "method": {"program": "The DFT code, in Gaussian basis sets, with all electrons and scalar relativity (X2C).", "structures": "Shapes, conformers and spins were searched with the learned potential OrbMol-v2. The lowest few of each spin were then relaxed in PBE0-D3(BJ), which also gave the harmonic vibrations. That used x2c-TZVPPall on C and H, and the energies' basis on other atoms.", "energies": "Single points on those structures, each with a search for lower electronic states, in x2c-TZVPPall (quadruple zeta from K on) with added diffuse functions, and with no counterpoise correction. Open shells are unrestricted, and so is a singlet where that lowers it. Each species has the spin that is lowest in ωB97M-V, which is the main method. ωB97M(2) is a double hybrid.", "thermal_terms": "An ideal gas at 1 bar, of rigid rotors with PBE0-D3(BJ)'s unscaled harmonic vibrations. The entropy of modes under about 100 cm⁻¹ is damped by Grimme's formula. Only one conformer counts, so entropies and free energies of floppy molecules are rough. All the methods share these terms, and the spin–orbit shift.", "charges_and_bond_orders": "Intrinsic charges and spin populations come from the DFT code's own form of intrinsic atomic orbitals, and bond orders are Wiberg–Mayer indices in similar orbitals.", "spin_orbit_coupling": "Its shift is that of self-consistent two-component PBE0, in a triple-zeta basis with spin–orbit core potentials on heavy atoms. A light degenerate radical has its first-order lowering instead, and a free F, Cl or Br atom has its hydride's shift plus that lowering (an atom's from the DFT code's built-in PBE atom)."}, "check_against_measurements": "This reaction counts as unchecked, as the check had too few cases like it. On 36 measured main-group bond enthalpies (nearly all to H, halogens or alkyls, and none of them to Ga or In), ωB97M-V is off by a mean of 10 kJ/mol (3.1%), and passes the marks that were set beforehand.", "check_of_the_search": "Of 139 random reactions that were searched again, with 2.5 times the effort and other random starts, 0 of 263 species and 2 of 32 saddles came out over 4 kJ/mol lower. The largest fall in a barrier was 41 kJ/mol (13%). The reaction enthalpies moved by a mean of 0.1 kJ/mol (0.04%). That leaves out 1 whose repeat hadn't ended.", "products_less_reactants": {"enthalpy_at_298_K_kJ_per_mol": {"ωB97M-V": 188.5, "PBE0-D3(BJ)": 160.0, "r²SCAN-D4": 148.0, "ωB97M(2)": 201.8}, "agreement": "The 4 values agree on its sign. They span 54 kJ/mol, or 29% of ωB97M-V's.", "no_value": {"CCSD(T)": "Its runs in the two bases took different reference determinants, or differ too much to be combined."}, "its_parts_kJ_per_mol": {"ωB97M-V electronic energy": 204.7, "spin–orbit shift": -0.2, "PBE0-D3(BJ) zero-point energy": -18.4, "heating to 298 K": 2.4}, "PBE0-D3(BJ)_entropy_at_298_K_J_per_mol_K": 206, "ωB97M-V_Gibbs_energy_at_1_bar_kJ_per_mol": {"298 K": 127, "500 K": 83, "700 K": 39}, "D3(BJ)_dispersion's_part_of_PBE0's_value_kJ_per_mol": 17.6}, "the_broken_bond_in_PBE0-D3(BJ)": {"ligand": "OEt", "distances_Å": {"Pb–O": 2.07}, "bond_order": 0.68, "relaxed_force_constant_N_per_m": 241, "ligand's_intrinsic_charge_e": -0.42, "ligand's_Bader_charge_e": -0.52, "electronic_energy_to_part_the_unrelaxed_fragments_kJ_per_mol": 212, "their_relaxation_afterwards_kJ_per_mol": {"the rest": -31, "the ligand": -6}}, "ceilings_on_the_rate": {"method": "A rough ceiling, as no path was searched: the equilibrium constant, times the rate at which the two products would rejoin if every collision of hard spheres 5 Å across did so, and at most kT/h. A barrier to rejoining, a change of spin or the need to line up makes the real rate lower, perhaps by powers of ten. It's the forward rate alone, in the high-pressure limit, so a small molecule at a reactor's pressure can be far slower, and a surface far faster. The rates aren't checked against measurements, and an error of 10 kJ/mol changes one 8-fold at 300 °C. The methods share their entropies, whose error can be tenfold too, and isn't in the spread.", "200 °C": {"log10_of_the_rate_per_s": {"ωB97M-V": 0.0, "PBE0-D3(BJ)": 3.1, "r²SCAN-D4": 4.4, "ωB97M(2)": -1.5}, "spread_across_methods_in_powers_of_ten": 5.9, "in_ωB97M-V": {"set_by": "the products' parting", "ΔH_kJ_per_mol": 188, "log10_of_the_prefactor_of_exp(−ΔH/RT)_per_s": 20.7}}, "300 °C": {"log10_of_the_rate_per_s": {"ωB97M-V": 3.6, "PBE0-D3(BJ)": 6.2, "r²SCAN-D4": 7.3, "ωB97M(2)": 2.4}, "spread_across_methods_in_powers_of_ten": 4.9, "in_ωB97M-V": {"set_by": "the products' parting", "ΔH_kJ_per_mol": 187, "log10_of_the_prefactor_of_exp(−ΔH/RT)_per_s": 20.7}}, "400 °C": {"log10_of_the_rate_per_s": {"ωB97M-V": 6.2, "PBE0-D3(BJ)": 8.4, "r²SCAN-D4": 9.4, "ωB97M(2)": 5.2}, "spread_across_methods_in_powers_of_ten": 4.2, "in_ωB97M-V": {"set_by": "the products' parting", "ΔH_kJ_per_mol": 186, "log10_of_the_prefactor_of_exp(−ΔH/RT)_per_s": 20.6}}}, "species": [{"species": "Pb(OEt)4", "name": "tetraethoxolead", "formula": "C8H20O4Pb", "spin": "singlet", "starts_relaxed": {"by the learned potential": 68, "by DFT, until clearly higher": 2}, "in_PBE0-D3(BJ)": {"bonds_to_the_centre": [{"ligand": "OEt", "count": 3, "distances_Å": {"Pb–O": 2.07}, "bond_order": 0.68, "relaxed_force_constant_N_per_m": 241, "ligand's_intrinsic_charge_e": -0.42}, {"ligand": "OEt", "count": 1, "distances_Å": {"Pb–O": 2.057}, "bond_order": 0.72, "relaxed_force_constant_N_per_m": 251, "ligand's_intrinsic_charge_e": -0.38}], "angles_degrees": {"O–Pb–O": [105, 107, 109, 114]}, "centre's_charge_e": {"intrinsic": 1.59, "Bader": 2.03}, "dipole_moment_D": 1.08, "highest_filled_level_eV": -7.58, "orbital_gap_eV": 4.83, "zero_point_energy_kJ_per_mol": 731.3, "entropy_at_298_K_J_per_mol_K": 619, "strongest_harmonic_infrared_bands_[cm⁻¹,km/mol]": [[1095, 389], [1116, 169], [1406, 123], [3006, 172], [3104, 163]], "atoms_Å": "Pb 0.000 0.000 0.000; C 1.616 -1.581 -2.584; C 0.780 -2.388 -1.616; O 0.811 -1.881 -0.299; H 1.215 -0.568 -2.698; H 1.618 -2.041 -3.575; H 2.647 -1.507 -2.234; H -0.249 -2.466 -1.988; H 1.175 -3.408 -1.546; C -2.486 -1.640 1.578; C -1.286 -1.209 2.390; O -0.701 -0.006 1.933; H -2.199 -1.897 0.553; H -3.230 -0.843 1.532; H -2.950 -2.527 2.015; H -1.590 -1.003 3.423; H -0.546 -2.017 2.425; C -1.817 2.651 -1.049; C -1.560 1.536 -2.037; O -1.463 0.264 -1.432; H -0.958 2.788 -0.384; H -1.973 3.600 -1.569; H -2.700 2.436 -0.446; H -2.398 1.457 -2.739; H -0.663 1.761 -2.629; C 2.989 0.589 1.315; C 2.711 1.269 -0.006; O 1.344 1.550 -0.223; H 2.563 -0.420 1.333; H 2.565 1.161 2.142; H 4.065 0.485 1.478; H 3.213 2.243 -0.037; H 3.121 0.671 -0.830"}}, {"species": "Pb(OEt)3", "name": "triethoxolead", "formula": "C6H15O3Pb", "spin": "doublet", "⟨S²⟩_in_ωB97M-V": 0.77, "starts_relaxed": {"by the learned potential": 68, "by DFT, until clearly higher": 3}, "in_PBE0-D3(BJ)": {"bonds_to_the_centre": [{"ligand": "OEt", "count": 2, "distances_Å": {"Pb–O": 2.133}, "bond_order": 0.69, "relaxed_force_constant_N_per_m": 143, "ligand's_intrinsic_charge_e": -0.36}, {"ligand": "OEt", "count": 1, "distances_Å": {"Pb–O": 2.108}, "bond_order": 0.71, "relaxed_force_constant_N_per_m": 183, "ligand's_intrinsic_charge_e": -0.41}], "angles_degrees": {"O–Pb–O": [99, 108]}, "centre's_charge_e": {"intrinsic": 1.12, "Bader": 1.47}, "centre's_intrinsic_spin_population": 0.22, "dipole_moment_D": 1.4, "highest_filled_level_eV": -6.91, "orbital_gap_eV": 2.47, "zero_point_energy_kJ_per_mol": 543.7, "entropy_at_298_K_J_per_mol_K": 546, "strongest_harmonic_infrared_bands_[cm⁻¹,km/mol]": [[1084, 76], [1160, 109], [1363, 203], [2993, 97], [3110, 117]], "atoms_Å": "Pb 0.000 0.000 0.000; C 1.839 2.751 -1.243; C 0.325 2.752 -1.325; O -0.223 1.477 -1.522; H 2.171 2.229 -0.340; H 2.223 3.772 -1.193; H 2.272 2.258 -2.116; H 0.013 3.348 -2.194; H -0.091 3.228 -0.428; C 0.106 -0.302 3.527; C -0.395 0.977 2.885; O 0.235 1.268 1.667; H -0.345 -0.444 4.512; H 1.191 -0.275 3.642; H -0.162 -1.169 2.916; H -0.180 1.822 3.553; H -1.484 0.923 2.764; C -3.084 -0.449 -1.708; C -2.753 -1.366 -0.551; O -1.940 -0.784 0.425; H -3.559 0.465 -1.347; H -3.764 -0.942 -2.407; H -2.185 -0.157 -2.258; H -2.314 -2.305 -0.920; H -3.678 -1.658 -0.032"}}, {"species": "OEt", "name": "ethoxyl radical", "formula": "C2H5O", "smiles": "CC[O]", "spin": "doublet", "⟨S²⟩_in_ωB97M-V": 0.754}], "run_times": ["search over shapes, conformers and spins, with the learned potential OrbMol-v2, 3 runs (8 to 33 atoms): 22 to 615 s each on 4 vCPUs (AMD EPYC, Intel Xeon).", "PBE0-D3(BJ) relaxations and vibrations, in the DFT code, 2 runs (25 to 33 atoms): 702 to 910 s each on 16 vCPUs (AMD EPYC).", "single points in four functionals, with PBE0's charges and bond orders, in the DFT code, 2 runs (25 to 33 atoms): 131 to 215 s each on 16 vCPUs (AMD EPYC).", "PBE0-D3(BJ) relaxations and vibrations, in the DFT code (8 atoms): 45 s on 4 vCPUs (AMD EPYC).", "single points in four functionals, with PBE0's charges and bond orders, in the DFT code (8 atoms): 31 s on 4 vCPUs (AMD EPYC).", "PBE0 single points without and with spin–orbit coupling, in the DFT code (33 atoms): 28 s on 16 vCPUs (AMD EPYC).", "CCSD(T) in a triple-zeta basis, and MP2 in a quadruple-zeta one, in the DFT code, 2 runs (25 to 33 atoms): 67 to 216 s each on one H200.", "PBE0 single points without and with spin–orbit coupling, in the DFT code (25 atoms): 227 s on 8 vCPUs (Intel Xeon).", "PBE0 single points without and with spin–orbit coupling, in the DFT code (8 atoms): 19 s on 4 vCPUs (AMD EPYC).", "CCSD(T) in a triple-zeta basis, and MP2 in a quadruple-zeta one, in the DFT code (8 atoms): 27 s on 8 vCPUs (AMD EPYC).", "PBE0-D3(BJ) single points of the two unrelaxed fragments, in the DFT code (25 atoms): 49 s on 8 vCPUs (Intel Xeon)."]}